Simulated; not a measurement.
{"formula": "YCo", "space_group": "R-3m", "property": "altermagnetism and spin splitting", "method": {"name": "r²SCAN+rVV10", "program": "dft", "known_error": "Its classing of a given order agreed with a second analysis for all 137 antiferromagnets in our tests, so it is as sure as the calculated order and structure."}, "notes": ["The remaining notes are on the crystal's structure and ground state.", "r²SCAN+rVV10 can give a metal moments that are too large, or that the real one lacks, and can choose the wrong order."], "structure": {"cell": {"a": 3.89, "c": 20.66}, "sites": [["Y", "6c", 0, 0, 0.091], ["Co", "6c", 0, 0, 0.3309]], "relaxed_in": "r²SCAN+rVV10", "starting_structure": "a calculated one from the Open Quantum Materials Database"}, "values": {"is_altermagnet": false, "largest_spin_moment_within_a_sphere_μB": 1.6}, "ground_state": {"method": "r²SCAN+rVV10", "program": "dft", "energy_above_hull_meV_per_atom": 0, "magnetic_order": "antiferromagnetic"}, "notes_on_the_results": {"notes": ["In the calculated order, spins are parallel out to 6.74 Å, and opposed in all of the Co–Co pairs at 6.99 Å and in all at 7.15 Å. The real crystal's pattern can be another.", "It isn't an altermagnet, since a translation takes one spin's atoms to the other's, which makes the two spins' bands the same at every k-point. None of the orders that were searched is one."]}}